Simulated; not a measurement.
{"formula": "AlCr5Se8", "space_group": "F-43m", "property": "surface energy and band edges", "of": {"face": "(1 0 0)", "terminations": ["half a plane of Cr, with 2 Se at 1.25 Å beneath it as cut", "half a plane of Cr, with 2 Se at 1.25 Å beneath it as cut"]}, "method": {"name": "r²SCAN on a slab, with HSE06 for the band edges that are marked so", "program": "dft", "known_error": "Magnets with a gap are untested, and on ten faces of other crystals ionisation energies were on average 0.8 eV too low in r²SCAN and 0.4 eV off in HSE06, and up to 1.7 and 1.1 too low."}, "notes": ["The slab was started in the crystal's magnetic order, and no other was tried at the face.", "The band edges given are the crystal's own.", "The surface stress is rough: in our test on one face of a metal, it went from 0.8 to 1.9 N/m with the mesh and the thickness.", "The moments are sizes, for each element's outermost atoms, however deep those lie. Each is within a sphere whose radius is about 0.4 of its atom's shortest bond, so a change in that bond at the face changes the value by that alone.", "The cut leaves half of one plane on each side, and a face that ends in a whole plane can have very different values.", "The cut breaks 10.7 Cr–Se (2.48 to 2.61 Å) bonds per nm², for the two new faces together.", "The slab's two sides end in the same planes, but their atoms may lie differently, so its energy and stress are their means, and any pair of numbers has one for each.", "The slab's atoms weren't shaken in DFT, so any distortion that orders the orbitals at the face may have been missed. In our tests with a U on six faces whose ions have a choice of orbitals, shaking lowered two surface energies, by 12 and 23%.", "The slab is bare and stoichiometric. A learned potential (PET-OMat) chose its cut and starting positions, from which r²SCAN relaxed it, with its middle held. A reconstruction may have been missed.", "The remaining notes are on the crystal's structure and ground state.", "r²SCAN can choose the wrong magnetic order, or give one to a crystal that really has none."], "caution": "Some of these results are doubtful; see the notes after them.", "structure": {"cell": {"a": 10.602}, "sites": [["Al", "4a", 0, 0, 0], ["Cr", "4c", 0.25, 0.25, 0.25], ["Cr", "16e", 0.6221, 0.6221, 0.6221], ["Se", "16e", 0.3851, 0.3851, 0.3851], ["Se", "16e", 0.8677, 0.8677, 0.8677]], "relaxed_in": "r²SCAN", "starting_structure": "a calculated one from the Alexandria database", "slab": {"atoms": 84, "thickness_A": 15.9, "surface_cell": {"a": 7.5, "b": 14.99, "gamma": 90.0}}}, "values": {"mean_surface_energy_J_per_m2": 0.54, "ionisation_energy_eV": [4.98, 4.97], "electron_affinity_eV": [4.52, 4.51], "ionisation_energy_hse06_eV": [5.18, 5.18], "electron_affinity_hse06_eV": [4.31, 4.32], "work_function_eV": [4.63, 4.62], "mean_tensile_surface_stress_averaged_over_directions_N_per_m": 1.1, "outer_atoms_move_out_from_slab_middle_A": [{"Cr": -1.02}, {"Cr": -1.01}], "moment_within_spheres_of_topmost_atoms_μB": [{"Cr": 3.7}, {"Cr": 3.68}], "their_moment_within_spheres_in_the_crystal_μB": [{"Cr": 3.55}, {"Cr": 3.55}]}, "ground_state": {"method": "r²SCAN", "program": "dft", "energy_above_hull_meV_per_atom": 0, "magnetic_order": "ferromagnetic"}, "notes_on_the_results": {"notes": ["Relaxing moves Cr atoms by up to 1.9 Å, so the values are of a face that has rearranged, and may no longer end as it was cut.", "The slab has no gap. That may be because its faces have states of their own or charge passes between them, but also because its d or f electrons have filled other orbitals than in the crystal, so all its values are doubtful.", "HSE06 was run on a mesh that is coarse for a slab with no gap, so its band edges are less sure.", "The surface stress isn't converged with thickness: a thinner slab gives 1.4 N/m.", "Another cut of this face, which the learned potential puts about as low or lower, wasn't calculated to the end or failed a check.", "The remaining notes are on the crystal's structure and ground state.", "Without a U, the gap in r²SCAN of a compound with moments on an open d shell can be several times too narrow."]}, "run_times": {"this_property": ["The learned potential PET-OMat, first guess at the structure, which DFT may not use (14 atoms): 11 s on 4 vCPUs (AMD EPYC).", "The learned potential PET-OMat, screening and relaxations of candidate slabs, 4 runs: from 92 s (at most 96 atoms, 1 face) to 4.2 min (at most 96 atoms, 7 faces) on 16 vCPUs, summing to 9.5 min.", "r²SCAN single point, 30 runs (spin-polarised): from 21 s (28 atoms, 16 k-points, cell with vacuum) to 14 min (84 atoms, 40 k-points, cell with vacuum) on 16 vCPUs, summing to 2.3 h.", "r²SCAN single point, 4 runs (spin-polarised): from 65 s (28 atoms, 9 k-points, cell with vacuum) to 3.1 min (14 atoms, 176 k-points) on 4 vCPUs, summing to 6.5 min.", "r²SCAN relaxation in a fixed cell, 12 runs (spin-polarised, cell with vacuum): from 43 s (28 atoms, 9 k-points, 6 steps) to 12 min (84 atoms, 15 k-points, 7 steps) on 16 vCPUs (AMD EPYC), summing to 49 min.", "HSE06 single point with band energies, 2 runs (14 atoms, 3×3×3 k-mesh, bands at 5 k-points, spin-polarised): 51 to 59 s each on 16 vCPUs (AMD EPYC).", "PBEsol+U single point, 6 runs (14 atoms, 2×2×2 k-mesh, spin-polarised): 7 to 17 s each on 4 vCPUs (AMD EPYC), summing to 77 s.", "PBEsol+U search for the lowest filling of the orbitals (14 atoms, 2×2×2 k-mesh, spin-polarised, light settings): 78 s on 4 vCPUs (AMD EPYC).", "r²SCAN single point with band energies, 2 runs (14 atoms, bands at 1 k-point, spin-polarised): 14 s (3×3×3 k-mesh) and 19 s (4×4×4 k-mesh) on 4 vCPUs (AMD EPYC).", "r²SCAN single point with band energies (42 atoms, 64 k-points, bands at 7 k-points, spin-polarised, cell with vacuum): 2.1 min on 16 vCPUs (AMD EPYC).", "HSE06 single point, 4 runs (spin-polarised, cell with vacuum): from 3.5 min (28 atoms, 9 k-points) to 24 min (56 atoms, 6 k-points) on 16 vCPUs (AMD EPYC), summing to 70 min.", "Together these used 73 vCPU-hours.", "These runs were for 6 cuts of its faces together."]}}